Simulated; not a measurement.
{"material": "amorphous Ti₆₂Pb₃₈ oxide", "nominal_atomic_percent": {"O": 61.83, "Pb": 14.5, "Ti": 23.66}, "how_its_cells_were_made": "The learned potential PET-MAD-S 1.6 cooled 6 melts of about 101 atoms (starting temperature 3200 to 3700 K) at 70 to 81 K/ps, with its pressure corrected to DFT's, to 45% of their starting temperature, and then to 300 K in a few ps. VASP, in r²SCAN+rVV10 without spin, then relaxed each glass's atoms and volume at 0 K. Springs kept the hot anions from pairing. So fast a quench leaves more disorder than a real glass has, and the composition may really crystallise or unmix.", "cell": "Number 1 of 6. One cell's values scatter about the glass's.", "atoms_in_the_cell": {"O": 63, "Pb": 15, "Ti": 24}, "structure": {"method": "A learned potential's quench, last relaxed in r²SCAN+rVV10 by our DFT code.", "cubic_cell_side_angstrom": 11.361, "positions_angstrom": {"O": [[0.18, 9.03, 8.83], [1.49, 8.76, 4.26], [4.43, 9.16, 5.05], [6.94, 6.54, 9.22], [10.5, 4.09, 4.7], [3.37, 10.16, 2.01], [9.07, 0.74, 3.9], [4.9, 2.08, 0.45], [6.38, 4.86, 3.33], [9.22, 2.16, 6.02], [7.05, 2.12, 4.26], [0.91, 11.26, 2.54], [9.51, 9.01, 10.6], [10.23, 0.92, 8.69], [10.81, 4.77, 0.94], [10.68, 6.5, 3.1], [9.97, 8.77, 1.83], [7.36, 10.41, 9.1], [2.88, 11.11, 4.57], [4.0, 2.37, 7.28], [0.63, 4.53, 9.89], [8.13, 7.08, 2.22], [9.01, 4.09, 10.47], [1.15, 6.84, 7.61], [6.01, 9.11, 2.67], [11.2, 7.07, 11.28], [10.09, 6.13, 8.78], [6.55, 10.95, 4.92], [5.66, 0.68, 2.49], [2.7, 0.41, 11.31], [3.07, 3.16, 10.06], [7.08, 8.56, 0.18], [3.54, 7.47, 3.1], [5.12, 1.01, 9.07], [10.59, 7.73, 6.03], [5.48, 4.01, 9.34], [5.27, 10.67, 0.05], [7.98, 2.11, 1.34], [6.65, 8.92, 6.61], [8.74, 4.61, 2.2], [5.55, 3.98, 6.44], [6.51, 4.55, 0.16], [0.06, 10.73, 11.2], [3.99, 5.09, 4.55], [1.37, 4.63, 2.92], [3.68, 4.54, 0.98], [4.75, 9.4, 8.79], [8.1, 10.79, 1.83], [8.74, 6.47, 11.24], [2.41, 4.56, 6.91], [10.56, 2.14, 0.04], [0.4, 1.31, 4.87], [8.16, 8.97, 4.0], [5.57, 6.53, 1.81], [2.99, 2.47, 4.76], [6.74, 1.41, 6.93], [8.98, 10.79, 6.46], [8.88, 8.32, 8.23], [6.14, 7.16, 4.78], [2.95, 1.53, 2.28], [10.54, 2.71, 2.58], [7.62, 3.62, 8.29], [1.65, 8.9, 0.33]], "Pb": [[9.91, 3.08, 8.09], [2.82, 1.28, 9.01], [9.33, 0.26, 10.74], [11.19, 11.05, 7.25], [7.47, 4.11, 5.23], [2.19, 6.23, 1.53], [5.27, 7.48, 7.62], [8.88, 6.93, 4.69], [4.71, 8.39, 0.72], [1.39, 2.91, 0.5], [1.25, 6.6, 5.27], [2.42, 5.46, 8.94], [10.71, 10.03, 3.74], [4.58, 11.25, 6.18], [4.58, 3.1, 2.95]], "Ti": [[7.15, 5.47, 1.72], [9.92, 7.03, 1.48], [10.85, 7.53, 7.83], [5.62, 10.72, 9.62], [4.62, 3.65, 11.06], [7.5, 1.0, 2.65], [10.28, 2.2, 4.4], [3.1, 9.26, 3.73], [3.64, 3.75, 5.96], [1.63, 10.65, 0.92], [9.42, 3.23, 0.87], [10.52, 5.41, 10.44], [6.35, 9.11, 4.54], [2.02, 1.1, 3.82], [7.74, 9.03, 1.99], [10.96, 4.57, 2.96], [0.03, 8.94, 10.66], [8.0, 9.69, 7.55], [8.15, 7.87, 10.21], [5.78, 2.74, 7.85], [7.87, 0.88, 5.58], [7.23, 4.77, 9.74], [4.34, 0.43, 1.25], [5.03, 6.32, 3.64]]}}, "density": {"method": "The volume that VASP's r²SCAN+rVV10 gave after the learned potential's quench.", "known_error": "It was 4% from the measured density (root mean square) in 45 oxide glasses and dense films.", "g_per_cm3": 5.96}, "thermal_conductivity": {"method": "Calculated by the harmonic theory of Allen and Feldman, in r²SCAN+rVV10 without spin, by our plane-wave PAW DFT code. That relaxed the cell's atoms again at its volume, to 0.003 eV/Å, and found its force constants by perturbation theory, at 500 eV and Γ. They were interpolated to 4×4×4 wavevectors, with the long-ranged forces of the Born charges. A mode's diffusivity sums its couplings to the others by the heat flux, and we gave that sum's delta function a Gaussian's standard deviation of 0.99 meV, which is four spacings of the lower half of the modes. The modes have Bose–Einstein statistics, and the structure is frozen at every temperature. Anharmonicity, the long free paths of sound waves, any electrons' heat and a film's interfaces are left out.", "known_error": "It usually reads low, and it failed its check on films. For about 55 bulk oxide glasses at room temperature, it gave a median 0.8 of the measured value, and 0.65 to 1.1 for eight in ten. About a quarter of those were measured as diffusivities, which we multiplied by our own heat capacities. For 19 oxide and nitride films the median was 0.8 too, but that range was 0.5 to 1.6, and it predicted the changes between one laboratory's films no better than assuming none. In–Zn and In–Ga–Zn oxides read 0.45 to 0.75, and no oxide of Hf or Zr could be checked. Other temperatures are nearly unchecked, and the cold values can be much lower still, as Si₃N₄'s was at 100 K.", "at_300_k_w_per_m_k": 0.694, "along_x_y_and_z_at_300_k_w_per_m_k": [0.627, 0.776, 0.679], "by_temperature_w_per_m_k": {"100 K": 0.332, "150 K": 0.471, "200 K": 0.571, "250 K": 0.643, "300 K": 0.694, "400 K": 0.758, "500 K": 0.793, "600 K": 0.815}}, "dielectric_response": {"method": "Perturbation theory in r²SCAN+rVV10 by our DFT code, on a shifted 2×2×2 mesh, with the ions' part from the harmonic modes at Γ. One soft mode can dominate that part in a cell.", "known_error": "These weren't themselves checked against measurements. In 356 oxide cells both constants were a median 2% above those of a method in VASP, whose static constant erred by about 25% against measured oxides. That one was 1.6 to 1.8 times too high for five of nine films with much La or Zr, and only 0.4 to 0.6 of the four highest measured constants, those of Nb₂O₅, SrTa₂O₆, LaLuO₃ and a bismuth borate.", "electronic_dielectric_constant": 5.25, "static_dielectric_constant": 29.9, "mean_born_charges_e": {"O": -2.67, "Pb": 3.23, "Ti": 4.99}}, "run_times": ["r²SCAN+rVV10 relaxation, perturbation theory with a field and Allen–Feldman sums in our DFT code (102 atoms): 1,403 s on 16 vCPUs (Intel Xeon)."]}